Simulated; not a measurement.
{"material": "amorphous SiO₂/largely crystalline HfO₂ with an oxide layer of 50% Al and 50% Ta", "family": "dipole layers between amorphous silica and largely crystalline hafnia", "design": {"dopant": "Ta", "codopant": "Al", "share": 50}, "added_cations_1e14_per_cm2": {"Al": 3.63, "Ta": 3.63}, "method": "Learned potentials made this structure. NEP89 quenched the two films, and PET-MAD relaxed them, and then, with every mass set to 25 u, melted the middle of the stack at 5000 K, held it at 3200 K for 4.5 ps, cooled it to 1400 K in 9 ps and then to 100 K, and relaxed it. r²SCAN at 500 eV (PAW, Γ point, dipole correction) then relaxed it for up to 12 steps, towards 0.12 eV/Å. Atoms tagged 0 stayed where the potentials put them, and those tagged 2 moved as one body. The undoped stacks' and crystalline oxides' values were calculated beforehand in the DFT code, with the same PAW files. A threshold shift is the vacuum step of a blank, which is the same stack with a layer of HfO₂, less this stack's.", "check_against_measurements": "This method missed its check: for six elements, differences between mean shifts were 0.32 V off, where 0.25 was allowed and predicting no change gives 0.44. That supports a large change's direction, and not its size. The other quantities are unchecked. Measured with Al alone, in other stacks: +40 mV for each 10¹⁴/cm² (Suarez-Segovia et al., IEEE Electron Device Letters), and +0.12 V for 0.56 nm of its oxide (Zheng et al., IEEE Transactions on Electron Devices, 2022).", "limits": "There is no silicon channel, gate metal or fixed charge, and the layer was put at the interface by hand. The potentials have no explicit long-range electrostatics. PET-MAD's energies favour large dipoles more than r²SCAN's do, so it probably exaggerates differences between layers. The slab's free faces can set its gap. The melt's height is fixed by an assumed volume for each oxide, which the added thickness mostly repeats.", "note": "This is one small glass. Its step scatters from glass to glass by 0.6 to 1.2 V, depending on the layer, so only the mean of many is a prediction. A state's shares are as the DFT code divides it among the atoms, and another division would give other shares.", "zero_of_the_shifts": "The blank only adds HfO₂ to HfO₂, which should shift nothing, yet its vacuum step lies 0.26 ± 0.05 V from that of the stack with no layer, for an unknown cause. So the zero of these shifts is unsure by about that much, and those from the blank were mostly more negative than the measured ones.", "threshold_shift_of_all_cells_V": {"mean": 0.101, "standard_error": 0.066, "cells": 125, "mean_from_the_stack_with_no_layer": 0.368}, "r2SCAN": {"vacuum_step_hafnia_less_silica_eV": -1.379, "slab_gap_eV": 4.196, "highest_filled_state_shares": {"O": 0.95, "Si": 0.0, "Hf": 0.05, "Al": 0.0, "Ta": 0.0}, "lowest_empty_state_shares": {"O": 0.34, "Si": 0.0, "Hf": 0.17, "Al": 0.0, "Ta": 0.48}, "threshold_shift_V": -0.479, "largest_force_left_eV_per_angstrom": 0.073, "dopants": {"Al": {"effective_coordination_number": 4.16, "oxygen_bond_angstrom": 1.786, "share_of_its_oxygens_on_Si": 0.38, "share_of_its_oxygens_on_Hf": 0.62}, "Ta": {"effective_coordination_number": 4.87, "oxygen_bond_angstrom": 1.941, "share_of_its_oxygens_on_Si": 0.2, "share_of_its_oxygens_on_Hf": 0.75}}, "Si_O_Si_bridges": 41, "oxygens_on_one_Si": 13, "O_O_bonds": 0}, "structure_from_the_learned_potentials": {"cell_angstrom": [10.5, 10.5, 29.0], "elements": "O O Si O Si O O O O O Si Si O O O O O O O Si O O Si O O O O O Si O O O O Si O Si O Si O O Si O O O Si O O O Si O Si Si Si Si Si O O O O O O O O O Si Si Si Si O Si O Si Hf O O O Hf Hf O O O O O O Hf Hf O O O O O O O O O O O O O O O Hf Hf O O Hf Hf O O Hf Hf O O O Hf O O Hf Hf Hf O Hf O O O O O Hf O O Hf Hf O Hf O O O O Hf Hf O O Hf Hf Al O O O O O O O Al Ta O O O O O Al Ta Ta O Al O O Ta O", "tags": "000100110111100000111011001101010000010101100100101111111100111110000000112212212121222121111221222222112111122221221122112121122211211112121112111111111111111111111111", "positions_angstrom": [[3.497, 2.172, 6.221], [4.709, 10.22, 8.548], [0.591, 2.062, 8.583], [7.301, 2.452, 9.14], [2.102, 1.363, 6.232], [1.678, 7.81, 5.124], [0.493, 2.716, 10.116], [2.19, 3.889, 14.47], [9.574, 1.588, 8.24], [8.559, 0.443, 10.447], [7.196, 3.993, 9.599], [10.272, 4.193, 10.48], [6.369, 4.144, 10.927], [1.025, 2.388, 5.566], [9.637, 4.157, 6.314], [4.038, 8.484, 5.776], [7.383, 0.137, 8.19], [5.687, 0.768, 6.381], [4.993, 8.354, 10.429], [4.003, 5.914, 12.236], [0.235, 5.7, 9.908], [10.448, 8.305, 8.856], [4.531, 1.066, 9.594], [8.763, 4.272, 9.924], [1.365, 6.654, 7.504], [8.922, 6.267, 7.935], [7.113, 8.92, 11.871], [2.372, 7.907, 9.765], [2.509, 8.99, 5.882], [9.457, 9.091, 12.09], [2.26, 10.498, 5.356], [3.167, 0.605, 10.476], [4.19, 7.248, 8.152], [8.236, 1.189, 9.058], [9.948, 6.637, 5.589], [6.011, 10.142, 7.523], [7.526, 5.428, 5.895], [3.9, 7.373, 9.722], [5.747, 3.474, 6.296], [3.923, 9.981, 15.331], [4.978, 2.168, 6.836], [8.36, 6.839, 13.108], [10.377, 4.165, 12.095], [4.911, 2.234, 8.479], [9.001, 5.64, 6.443], [5.114, 7.195, 12.782], [5.216, 6.1, 6.256], [1.629, 1.094, 7.78], [9.779, 4.011, 13.592], [0.963, 3.523, 7.943], [5.423, 8.595, 11.956], [9.702, 6.824, 9.245], [3.514, 0.487, 12.088], [2.918, 2.48, 14.425], [8.483, 7.789, 11.878], [3.986, 6.032, 10.608], [4.508, 4.484, 12.692], [10.161, 2.641, 14.4], [6.573, 4.87, 8.349], [2.074, 9.091, 7.434], [2.291, 10.128, 12.838], [5.266, 1.622, 10.962], [8.124, 0.827, 12.963], [3.483, 1.893, 12.982], [8.354, 10.264, 11.859], [6.244, 4.941, 6.742], [4.938, 7.596, 6.784], [1.471, 7.997, 8.43], [6.199, 8.6, 7.056], [1.042, 6.544, 5.905], [1.518, 5.007, 5.621], [0.704, 3.779, 6.341], [9.801, 9.197, 19.578], [4.308, 2.436, 20.081], [6.347, 6.484, 22.061], [9.847, 3.961, 21.871], [2.911, 3.743, 19.786], [8.097, 5.368, 22.353], [8.092, 9.248, 23.807], [6.535, 0.68, 15.526], [6.347, 3.959, 21.87], [6.538, 4.868, 18.639], [2.846, 6.483, 22.063], [8.151, 10.256, 20.244], [4.596, 5.369, 22.353], [1.095, 0.121, 22.339], [8.1, 6.809, 23.873], [1.85, 1.325, 14.934], [9.846, 1.24, 22.053], [0.843, 10.018, 16.125], [6.274, 7.55, 19.606], [1.006, 10.189, 20.148], [10.208, 1.885, 17.827], [4.594, 9.248, 23.811], [4.596, 6.808, 23.876], [9.556, 4.72, 18.312], [6.344, 9.212, 21.858], [4.595, 3.995, 23.822], [9.847, 6.486, 22.051], [4.594, 1.553, 23.868], [9.847, 9.215, 21.856], [6.347, 7.958, 23.444], [2.006, 5.885, 14.69], [3.289, 0.141, 17.926], [2.846, 9.209, 21.857], [5.759, 6.558, 15.304], [9.862, 2.978, 19.404], [3.827, 6.131, 15.227], [5.863, 4.57, 16.003], [1.095, 5.369, 22.352], [9.847, 7.956, 23.438], [1.097, 3.995, 23.824], [1.096, 1.552, 23.87], [4.654, 10.216, 20.217], [2.846, 7.958, 23.444], [2.845, 1.236, 22.052], [5.471, 7.116, 17.061], [4.842, 0.71, 16.827], [9.846, 2.702, 23.451], [6.346, 2.701, 23.45], [0.731, 8.299, 18.24], [7.66, 4.481, 17.017], [8.095, 3.994, 23.826], [8.145, 2.81, 16.152], [2.844, 3.959, 21.868], [6.188, 9.913, 17.648], [4.576, 5.065, 20.308], [4.594, 0.12, 22.338], [1.091, 6.808, 23.874], [6.346, 1.236, 22.055], [6.06, 3.298, 19.795], [10.458, 1.394, 15.968], [8.096, 1.553, 23.872], [2.858, 9.559, 19.502], [9.439, 7.206, 19.58], [1.321, 5.498, 19.926], [9.414, 8.153, 15.61], [1.095, 9.247, 23.81], [4.855, 6.454, 18.79], [8.096, 0.122, 22.338], [7.863, 5.967, 15.764], [6.787, 8.395, 15.129], [6.409, 9.431, 19.657], [2.846, 2.702, 23.448], [4.609, 3.676, 16.815], [0.803, 6.342, 16.746], [7.935, 2.644, 19.8], [6.061, 2.433, 13.554], [5.524, 2.442, 17.761], [1.231, 2.75, 19.926], [3.591, 4.533, 17.96], [10.275, 5.404, 14.375], [5.47, 3.137, 12.027], [7.623, 2.041, 14.4], [8.175, 3.802, 13.589], [3.386, 7.728, 19.107], [4.0, 2.432, 15.674], [8.69, 9.388, 17.847], [8.906, 0.359, 15.356], [0.49, 8.236, 16.422], [0.266, 6.29, 18.616], [2.246, 9.825, 14.714], [4.765, 9.956, 12.474], [9.046, 6.691, 14.719], [8.594, 7.181, 10.407], [1.663, 8.012, 14.968], [7.684, 9.611, 16.219], [2.554, 6.296, 12.832]]}, "structure_after_r2SCAN": {"cell_angstrom": [10.5, 10.5, 29.0], "elements": "O O Si O Si O O O O O Si Si O O O O O O O Si O O Si O O O O O Si O O O O Si O Si O Si O O Si O O O Si O O O Si O Si Si Si Si Si O O O O O O O O O Si Si Si Si O Si O Si Hf O O O Hf Hf O O O O O O Hf Hf O O O O O O O O O O O O O O O Hf Hf O O Hf Hf O O Hf Hf O O O Hf O O Hf Hf Hf O Hf O O O O O Hf O O Hf Hf O Hf O O O O Hf Hf O O Hf Hf Al O O O O O O O Al Ta O O O O O Al Ta Ta O Al O O Ta O", "tags": "000100110111100000111011001101010000010101100100101111111100111110000000112212212121222121111221222222112111122221221122112121122211211112121112111111111111111111111111", "positions_angstrom": [[3.497, 2.172, 6.221], [4.709, 10.22, 8.548], [0.591, 2.062, 8.583], [7.292, 2.437, 9.187], [2.102, 1.363, 6.232], [1.678, 7.81, 5.124], [0.501, 2.712, 10.107], [2.212, 3.887, 14.44], [9.574, 1.588, 8.24], [8.625, 0.369, 10.383], [7.202, 3.996, 9.598], [10.287, 4.2, 10.434], [6.363, 4.147, 10.917], [1.025, 2.388, 5.566], [9.637, 4.157, 6.314], [4.038, 8.484, 5.776], [7.383, 0.137, 8.19], [5.687, 0.768, 6.381], [4.996, 8.356, 10.402], [4.002, 5.924, 12.211], [0.245, 5.704, 9.872], [10.448, 8.305, 8.856], [4.513, 1.065, 9.567], [8.771, 4.269, 9.898], [1.365, 6.654, 7.504], [8.922, 6.267, 7.935], [7.128, 8.905, 11.829], [2.372, 7.909, 9.763], [2.509, 8.99, 5.882], [9.467, 9.043, 12.082], [2.26, 10.498, 5.356], [3.14, 0.621, 10.414], [4.19, 7.248, 8.152], [8.236, 1.189, 9.058], [9.948, 6.637, 5.589], [6.011, 10.142, 7.523], [7.526, 5.428, 5.895], [3.898, 7.374, 9.716], [5.747, 3.474, 6.296], [3.997, 9.99, 15.171], [4.978, 2.168, 6.836], [8.334, 6.778, 13.054], [10.412, 4.2, 12.038], [4.911, 2.234, 8.479], [9.001, 5.64, 6.443], [5.124, 7.206, 12.748], [5.216, 6.1, 6.256], [1.629, 1.094, 7.78], [9.811, 4.014, 13.521], [0.963, 3.523, 7.943], [5.436, 8.604, 11.921], [9.706, 6.828, 9.232], [3.557, 0.523, 12.016], [2.938, 2.481, 14.356], [8.476, 7.757, 11.849], [4.0, 6.025, 10.582], [4.524, 4.503, 12.682], [10.197, 2.618, 14.268], [6.573, 4.87, 8.349], [2.074, 9.091, 7.434], [2.33, 10.16, 12.754], [5.215, 1.618, 10.958], [8.152, 0.855, 12.837], [3.504, 1.932, 12.903], [8.393, 10.229, 11.803], [6.244, 4.941, 6.742], [4.938, 7.596, 6.784], [1.471, 7.997, 8.43], [6.199, 8.6, 7.056], [1.042, 6.544, 5.905], [1.518, 5.007, 5.621], [0.704, 3.779, 6.341], [9.844, 9.164, 19.41], [4.361, 2.338, 19.907], [6.372, 6.386, 21.878], [9.872, 3.863, 21.688], [2.966, 3.641, 19.612], [8.122, 5.271, 22.17], [8.118, 9.15, 23.624], [6.608, 0.638, 15.401], [6.372, 3.862, 21.686], [6.588, 4.807, 18.479], [2.872, 6.386, 21.88], [8.157, 10.152, 20.059], [4.621, 5.272, 22.17], [1.12, 0.023, 22.156], [8.125, 6.711, 23.69], [1.876, 1.325, 14.859], [9.871, 1.143, 21.87], [0.877, 10.022, 16.035], [6.32, 7.448, 19.423], [1.038, 10.144, 19.983], [10.256, 1.852, 17.73], [4.619, 9.151, 23.628], [4.622, 6.71, 23.693], [9.614, 4.665, 18.154], [6.369, 9.114, 21.674], [4.62, 3.897, 23.639], [9.872, 6.389, 21.868], [4.62, 1.455, 23.685], [9.872, 9.117, 21.672], [6.372, 7.861, 23.26], [2.055, 5.89, 14.658], [3.364, 0.032, 17.755], [2.872, 9.112, 21.674], [5.838, 6.498, 15.154], [9.927, 2.953, 19.3], [3.897, 6.073, 15.105], [5.965, 4.506, 15.839], [1.12, 5.271, 22.169], [9.872, 7.859, 23.255], [1.122, 3.897, 23.641], [1.121, 1.455, 23.687], [4.66, 10.108, 20.044], [2.872, 7.86, 23.261], [2.871, 1.138, 21.868], [5.503, 7.081, 16.889], [4.922, 0.65, 16.688], [9.872, 2.605, 23.268], [6.371, 2.604, 23.266], [0.842, 8.256, 18.123], [7.748, 4.425, 16.901], [8.12, 3.897, 23.642], [8.258, 2.738, 16.057], [2.87, 3.862, 21.685], [6.273, 9.838, 17.493], [4.613, 4.972, 20.127], [4.62, 0.022, 22.154], [1.117, 6.71, 23.69], [6.371, 1.138, 21.872], [6.106, 3.223, 19.622], [10.47, 1.382, 15.864], [8.121, 1.455, 23.688], [2.865, 9.454, 19.314], [9.496, 7.165, 19.392], [1.339, 5.397, 19.773], [9.491, 8.142, 15.463], [1.12, 9.15, 23.627], [4.899, 6.365, 18.603], [8.121, 0.025, 22.155], [7.944, 5.969, 15.74], [6.867, 8.349, 14.972], [6.406, 9.329, 19.504], [2.871, 2.604, 23.264], [4.704, 3.625, 16.654], [0.868, 6.319, 16.602], [7.996, 2.601, 19.652], [6.098, 2.429, 13.496], [5.614, 2.391, 17.605], [1.296, 2.645, 19.784], [3.658, 4.459, 17.785], [10.308, 5.392, 14.306], [5.454, 3.143, 12.01], [7.683, 2.035, 14.296], [8.204, 3.824, 13.527], [3.426, 7.622, 18.941], [4.054, 2.385, 15.558], [8.836, 9.399, 17.643], [8.966, 0.332, 15.17], [0.549, 8.249, 16.311], [0.324, 6.237, 18.463], [2.296, 9.845, 14.621], [4.803, 9.983, 12.408], [9.082, 6.666, 14.638], [8.58, 7.169, 10.374], [1.749, 8.025, 14.907], [7.768, 9.571, 16.056], [2.547, 6.312, 12.777]]}, "run_times": ["melt and quench of 2 cells with the learned potential PET-MAD, 64 runs (168 atoms): 2,241 to 5,120 s each on 4 vCPUs (AMD EPYC, Intel Xeon).", "r²SCAN relaxation, 128 runs (168 atoms): 85 to 1,260 s each on 16 vCPUs (AMD EPYC, Intel Xeon).", "HSE06 single point, 3 runs (168 atoms): 426 to 1,190 s each on 16 vCPUs (AMD EPYC, Intel Xeon)."]}